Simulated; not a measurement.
{"formula": "KNa2AlP2", "space_group": "Ibam", "property": "Bader charges", "method": {"name": "r²SCAN+rVV10, with Bader's analysis of the density", "program": "our DFT code", "known_error": "In our tests on over 100 crystals, our DFT code's and VASP's mean charges of an element differed by 0.01 e in the median, and by about 0.3 e at most, in perchlorates, where our DFT code's match a calculation with all the electrons."}, "notes": ["A Bader charge is not an oxidation state: in a salt it's usually smaller, and in an alloy it also counts how the atoms share the space.", "Our own script averages the atoms' charges, and gives any maximum of the density on a bond between two like atoms of a non-metal or metalloid to those atoms.", "The remaining notes are on the crystal's structure and ground state.", "The gap in r²SCAN+rVV10 is typically 20 to 30% too narrow, by our tests."], "values": {"mean_charges_e": {"K": 0.75, "Na": 0.82, "Al": 2.1, "P": -2.24}, "mean_basin_volumes_Å3": {"K": 22.9, "Na": 11.4, "Al": 6.7, "P": 48.1}}, "structure": {"cell": {"a": 7.714, "b": 12.462, "c": 6.183}, "sites": [["K", "4a", 0, 0, 0.25], ["Na", "8j", 0.1567, 0.3016, 0], ["Al", "4b", 0.5, 0, 0.25], ["P", "8j", 0.1742, 0.6026, 0]], "relaxed_in": "r²SCAN+rVV10", "starting_structure": "a calculated one from the Open Quantum Materials Database"}, "ground_state": {"method": "r²SCAN+rVV10", "program": "our DFT code", "energy_above_hull_meV_per_atom": 67, "magnetic_order": "none"}, "run_times": {"this_property": ["Our DFT code, r²SCAN+rVV10 single point with Bader charges (12 atoms, 135 k-points): 46 s on 4 vCPUs (Intel Xeon)."]}}